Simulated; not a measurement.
{"formula": "C6H6MnO6S", "space_group": "Pnma", "property": "magnetic ordering temperature, exchange couplings and magnons", "method": {"name": "r²SCAN+rVV10 fit to collinear orders' energies, with a classical Monte Carlo", "program": "The DFT code and UppASD 6.0.2", "known_error": "On insulators in our tests, it came within a quarter of the measured ordering temperature for 8 of 17, and was mostly too high."}, "notes": ["These values belong to the calculated collinear order, which may well not be the real one, and another order would have others.", "The couplings are from the energies of collinear orders, with the relaxed crystal held. 11 runs were made, in cells of up to 160 atoms. The k-meshes have 6 to 12 points.", "The magnons are from linear spin-wave theory without anisotropy.", "The Curie–Weiss temperature is much rougher than an ordering temperature, and can have the wrong sign where couplings compete.", "A coupling's neighbours are the number of such pairs that an atom of its first site has, on average.", "With the same couplings, quantum spins S would have mean-field and Curie–Weiss temperatures (S + 1)/S times as large as these classical ones.", "For Cr, Mn, Fe and Ni, r²SCAN's couplings are about 1.2 to 2.2 times too strong (judging by Alaei et al., arXiv:2504.15764). Classical spins order too low, which partly hides that in the temperature.", "The remaining notes are on the crystal's structure and ground state.", "Without a U, the gap in r²SCAN+rVV10 of a compound with moments on an open d shell can be several times too narrow.", "r²SCAN+rVV10 can choose the wrong magnetic order, or give one to a crystal that really has none."], "caution": "Some of these results are doubtful; see the notes after them.", "structure": {"cell": {"a": 7.032, "b": 17.912, "c": 6.869}, "sites": [["Mn", "4a", 0, 0, 0], ["H", "8d", 0.0907, 0.0644, 0.3641], ["H", "8d", 0.1085, 0.5282, 0.6486], ["H", "8d", 0.2119, 0.6763, 0.8414], ["C", "8d", 0.2125, 0.1034, 0.7088], ["C", "8d", 0.2364, 0.7109, 0.9682], ["C", "8d", 0.2315, 0.1817, 0.6521], ["O", "8d", 0.0179, 0.5584, 0.7236], ["O", "8d", 0.1694, 0.0881, 0.8818], ["O", "8d", 0.2625, 0.5536, 0.0762], ["S", "4c", 0.2033, 0.25, 0.8243]], "relaxed_in": "r²SCAN+rVV10", "starting_structure": "a measured one from the Crystallography Open Database"}, "values": {"neel_temperature_K": 23, "mean_field_temperature_K": 34, "curie_weiss_temperature_K": -34, "model_keeps_the_order": true, "magnon_bandwidth_meV": 3.5, "fastest_magnon_speed_km_per_s": 1.8, "mean_spins_with_what_they_induce_μB": {"Mn": 5.0}, "chief_couplings": [{"pair": "Mn–Mn", "distance_Å": 4.91, "neighbours": 4, "spins": "opposed", "J_meV": -1.9}, {"pair": "Mn–Mn", "distance_Å": 8.96, "neighbours": 2, "spins": "opposed", "J_meV": -0.61}]}, "ground_state": {"method": "r²SCAN+rVV10", "program": "dft", "energy_above_hull_meV_per_atom": 133, "magnetic_order": "antiferromagnetic"}, "notes_on_the_results": {"notes": ["They are fitted to E = −Σ J e·e over pairs of unit vectors, so a positive J favours parallel spins. There are 4 couplings, out to 9.0 Å, which take in those of longer bonds. Of the couplings, 2 are too small to tell from none, and taken as none. The fit misses the energies by 0.47 meV per spin, where those energies span 8.5 meV per spin. So large a misfit could hide weak couplings that matter, so the results are rough.", "All of one atom's couplings add up to: Mn +8.83 meV. In such a sum each counts as positive where it favours this order. In the model, parallel spins lie 8.8 meV per spin above this order, with the structure held.", "In the model this order is stable against every small turn, so no spiral, canting or other order lies lower."]}, "run_times": {"this_property": ["r²SCAN+rVV10 single point, 11 runs (spin-polarised): from 14 s (80 atoms, 12 k-points) to 42 s (160 atoms, 6 k-points) on 16 vCPUs (AMD EPYC), summing to 5.0 min.", "UppASD, classical Heisenberg Monte Carlo temperature scan with the model's ground state and spin waves (4 spins and 12 couplings per cell, supercells of some thousands of spins): 27 s on 16 vCPUs (Intel Xeon).", "Together these used 88 vCPU-minutes."]}}